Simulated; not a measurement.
{"formula": "Ca2GeP2", "space_group": "P2_1/c", "property": "band gap under pressure", "method": {"name": "r²SCAN, from cells of slightly less and more volume with the shape and atoms relaxed, at 0 K", "program": "dft", "known_error": "In our tests of r²SCAN on nine mostly stiff crystals without moments, the gap's dE/d ln V was on average 1.0 eV from the measured one and its dE/dP 7 meV per GPa, though a soft crystal's error per GPa can be many times that."}, "caution": "Some of these results are doubtful; see the notes after them.", "values": {"gap_slope_with_pressure_meV_per_GPa": -7.2, "gap_slope_with_log_volume_eV": 0.37, "least_direct_gap_slope_with_log_volume_eV": 0.9, "hydrostatic_bulk_modulus_GPa": 51.3}, "structure": {"cell": {"a": 7.909, "b": 8.631, "c": 6.909, "beta": 105.41}, "sites": [["Ca", "4e", 0.0033, 0.1327, 0.2544], ["Ca", "4e", 0.4636, 0.6641, 0.0975], ["Ge", "4e", 0.3517, 0.0461, 0.9842], ["P", "4e", 0.2237, 0.6113, 0.6703], ["P", "4e", 0.2432, 0.1148, 0.6565]], "relaxed_in": "r²SCAN", "starting_structure": "a guess, made by putting other elements into another crystal's structure, and relaxing or resizing it with learned potentials"}, "ground_state": {"method": "r²SCAN", "program": "dft", "energy_above_hull_meV_per_atom": 60, "band_gap_eV": 0.7, "magnetic_order": "none"}, "notes_on_the_results": {"notes": ["With 2% less and more volume (steps of 0.02 in ln V), and the shape and atoms relaxed, the pressure changes by +1.07 and −0.98 GPa, which is a bulk modulus of 51.3 GPa. Each 1% of volume changes a by 0.34%, b by 0.37% and c by 0.30%, and the angles too.", "The r²SCAN gap changes by −7 meV when squeezed and by +8 meV when stretched, so dE/d ln V is 0.37 eV and dE/dP is −7.2 meV per GPa.", "The least direct gap changes by −18 meV when squeezed and by +18 meV when stretched, so its dE/d ln V is 0.90 eV and its dE/dP is −17.5 meV per GPa.", "A slope of under 1 eV in the volume is within the method's error, so even its sign is unsure.", "The remaining notes are on the crystal's structure and ground state.", "At its size, the gap in r²SCAN is typically 20 to 40% too narrow, by our tests, and can be under half the real one."]}, "run_times": {"this_property": ["r²SCAN relaxation in a fixed cell, 7 runs (20 atoms, 90 k-points): from 7 s (1 step) to 75 s (4 steps) on 16 vCPUs, summing to 5.5 min.", "r²SCAN single point with band energies, 3 runs (20 atoms, 60 k-points): from 18 s (bands at 36 k-points) to 25 s (bands at 32 k-points) on 16 vCPUs, summing to 68 s.", "Together these used 1.8 vCPU-hours."]}}